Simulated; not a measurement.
{"material": "amorphous Al₅₈Sr₄₂ oxynitride with 42% N", "family": "amorphous high-κ oxides", "design": {"base": "Al", "second": "Sr", "second_percent": 42, "third": null, "third_percent": 0, "fourth": null, "fourth_percent": 0, "nitrogen": 42}, "nominal_atomic_percent": {"Al": 28.07, "N": 21.67, "O": 29.93, "Sr": 20.33}, "method": "One cell of this glass, which learned potentials quenched from the melt and DFT then relaxed. One cell's values scatter about the glass's. Springs kept the hot anions from pairing. So fast a quench leaves more disorder than a real glass has, and the composition may really crystallise or unmix. VASP then calculated the cells in r²SCAN+rVV10 at one k-point, without spin. A cell counts as relaxed if no force is over 0.15 eV/Å. A learned potential proposes how the ions follow a strain or a field, and directions in which it slides are pinned. That can leave one cell's modulus a fifth too high. The moduli are Voigt's averages, an upper bound. Neighbours are counted within 1.32 times the cation's usual distance to its three nearest anions, and their means are over the cations. The mean bond length averages each kind of bond's median. The formation energy is from the elements' crystals and molecules, whose runs had their own cutoff and k-meshes, with no correction. The electrons' responses are plain r²SCAN's. The spectrum is of independent electrons on a finer mesh, with the empty bands raised by HSE06's shift. Tauc's line is fitted where α is 30,000 to 200,000 per cm, and no gap is given where it ends well below the cells' lowest transitions. The index is at 633 nm, from ε∞ in a finite field, with that spectrum's dispersion.", "check_against_measurements": {"summary": "Against measurements on dense films and bulk glasses of oxides and oxynitrides, this method's mean error, and its root-mean-square error in a change, were: density 1% low and 5% (45 cases); Young's modulus 18% low and 21% (29 cases); index 1% high and 3% (34 cases); dielectric constant κ 3% low and 37% (76 cases); Tauc gap 13% low and 23% (31 cases, and 1 with no value). Over amorphous materials of all sorts, they were 1% high and 2% for 50 bond lengths, and 1% high and 13% for 53 coordination numbers. No formation energy or thermal conductivity was compared.", "properties": {"density": {"bar": "met", "least_change_taken_as_resolved": "12%"}, "Young's modulus": {"bar": "missed, with an error in a change of 21% (23% among films), against a bar of 11% and 64% for predicting no change", "least_change_taken_as_resolved": "26%"}, "refractive index": {"bar": "missed, with an error in a change of 4.1% among films, against a bar of 3.5% and 19% for predicting no change", "least_change_taken_as_resolved": "7%"}, "dielectric constant κ": {"bar": "missed, with an error in a change of 37% (45% among films), against a bar of 15% and 90% for predicting no change", "least_change_taken_as_resolved": "57%"}, "Tauc gap": {"bar": "missed, with an error in a change of 23%, against a bar of 9% and 39% for predicting no change", "least_change_taken_as_resolved": "26%"}, "mean bond length": {"bar": "missed, with an error in a change of 2.7% among films, against a bar of 2% and 22% for predicting no change", "least_change_taken_as_resolved": "4%"}, "mean coordination number": {"bar": "missed, with an error in a change of 13% (15% among films), against a bar of 10% and 69% for predicting no change", "least_change_taken_as_resolved": "17%"}}}, "atoms_in_the_cell": {"Al": 30, "N": 22, "O": 32, "Sr": 20}, "density_g_per_cm3": 3.635, "youngs_modulus_gpa": 89.488, "mean_coordination": 4.76, "mean_bond_length_angstrom": 2.224, "formation_energy_ev_per_atom": -2.368, "bulk_modulus_gpa": 75.986, "shear_modulus_gpa": 34.32, "failures": [], "structure_from_the_learned_potential": {"cubic_cell_side_angstrom": 11.546, "positions_angstrom": {"Al": [[3.507, 6.563, 6.823], [1.519, 0.344, 5.575], [11.211, 2.84, 5.97], [6.416, 11.396, 8.025], [2.13, 3.97, 7.4], [8.556, 6.544, 6.439], [4.352, 5.532, 3.294], [6.378, 10.636, 2.926], [0.489, 9.157, 4.721], [10.341, 4.792, 3.538], [9.857, 8.547, 6.979], [4.618, 9.073, 8.449], [3.609, 1.321, 6.828], [5.991, 6.389, 8.749], [0.985, 7.096, 11.404], [7.127, 8.678, 8.122], [2.287, 1.001, 0.37], [7.799, 4.092, 10.332], [2.138, 3.803, 10.943], [8.039, 2.168, 7.539], [11.364, 7.519, 2.942], [9.225, 10.755, 9.072], [4.454, 0.018, 1.093], [3.332, 11.338, 3.806], [2.226, 6.095, 4.672], [2.835, 9.714, 10.968], [1.315, 5.435, 1.791], [11.541, 6.074, 5.993], [4.494, 0.228, 9.622], [8.801, 3.769, 5.417]], "N": [[4.938, 1.016, 7.993], [8.864, 9.098, 8.404], [2.572, 5.106, 3.128], [0.164, 1.387, 4.939], [10.274, 6.734, 7.189], [2.225, 8.11, 10.557], [1.838, 5.636, 6.6], [1.062, 7.268, 1.695], [0.711, 7.238, 4.646], [5.8, 8.046, 9.483], [4.075, 6.492, 4.987], [10.766, 4.52, 5.277], [1.166, 5.239, 11.471], [7.61, 3.457, 0.512], [1.14, 2.321, 11.511], [5.936, 9.774, 7.304], [2.969, 0.648, 2.17], [3.98, 1.071, 11.123], [8.197, 0.407, 7.984], [10.983, 9.322, 3.169], [6.148, 0.371, 1.641], [1.858, 10.39, 4.521]], "O": [[11.008, 10.922, 9.078], [7.286, 6.865, 7.651], [5.499, 4.143, 3.404], [3.485, 8.206, 7.4], [6.572, 5.366, 10.02], [6.12, 11.1, 9.829], [3.841, 4.141, 11.277], [0.043, 4.297, 2.437], [3.549, 10.255, 9.354], [0.605, 3.124, 7.393], [11.112, 9.56, 6.244], [8.499, 8.193, 5.755], [7.865, 5.253, 5.564], [4.768, 10.338, 3.739], [7.385, 3.003, 8.948], [2.074, 0.41, 7.265], [4.672, 5.639, 7.853], [9.852, 6.435, 2.973], [4.945, 6.52, 1.971], [3.258, 1.065, 5.069], [3.508, 3.101, 6.784], [10.998, 7.432, 10.578], [6.726, 8.998, 2.378], [9.468, 4.639, 10.014], [2.254, 3.89, 9.151], [7.712, 11.116, 4.029], [4.148, 9.833, 0.632], [8.856, 10.654, 10.853], [8.905, 3.685, 3.58], [9.582, 2.596, 6.674], [7.341, 2.617, 5.87], [1.596, 10.932, 11.471]], "Sr": [[7.268, 1.923, 3.37], [11.048, 9.721, 11.258], [5.083, 2.95, 1.199], [9.445, 0.009, 5.75], [1.423, 9.475, 8.106], [1.909, 2.777, 3.442], [5.558, 4.264, 5.85], [10.531, 3.643, 0.421], [0.728, 1.394, 9.106], [4.153, 6.489, 11.178], [3.283, 8.387, 2.459], [8.933, 6.968, 9.765], [0.378, 11.419, 2.652], [5.63, 8.608, 5.217], [7.376, 5.383, 2.286], [4.788, 3.367, 9.166], [8.716, 8.765, 3.506], [0.054, 5.346, 9.069], [7.528, 1.083, 11.053], [6.586, 9.444, 11.523]]}}, "structure_relaxed_by_dft": {"cubic_cell_side_angstrom": 11.56, "positions_angstrom": {"Al": [[3.531, 6.57, 6.826], [1.515, 0.35, 5.579], [11.226, 2.851, 5.984], [6.414, 11.413, 8.026], [2.135, 3.983, 7.42], [8.574, 6.551, 6.471], [4.375, 5.523, 3.309], [6.39, 10.634, 2.918], [0.499, 9.163, 4.732], [10.365, 4.816, 3.539], [9.873, 8.556, 7.012], [4.632, 9.091, 8.458], [3.612, 1.33, 6.83], [5.999, 6.397, 8.772], [0.928, 7.118, 11.481], [7.141, 8.688, 8.142], [2.296, 1.008, 0.374], [7.819, 4.079, 10.326], [2.147, 3.821, 10.969], [8.045, 2.17, 7.519], [11.429, 7.533, 2.943], [9.232, 10.802, 9.052], [4.441, 11.543, 1.077], [3.341, 11.359, 3.814], [2.244, 6.09, 4.69], [2.775, 9.722, 10.955], [1.363, 5.435, 1.817], [0.004, 6.083, 6.009], [4.488, 0.212, 9.622], [8.825, 3.779, 5.407]], "N": [[4.937, 1.011, 8.001], [8.881, 9.105, 8.451], [2.6, 5.067, 3.166], [0.156, 1.394, 4.941], [10.301, 6.743, 7.218], [2.028, 8.176, 10.481], [1.857, 5.646, 6.604], [1.175, 7.28, 1.744], [0.736, 7.246, 4.663], [5.8, 8.057, 9.5], [4.097, 6.503, 4.99], [10.783, 4.531, 5.283], [1.207, 5.274, 11.503], [7.598, 3.449, 0.499], [1.155, 2.344, 11.559], [5.956, 9.782, 7.317], [2.975, 0.626, 2.166], [3.985, 1.06, 11.13], [8.193, 0.41, 7.969], [11.021, 9.326, 3.174], [6.141, 0.339, 1.622], [1.866, 10.407, 4.53]], "O": [[11.013, 10.966, 9.007], [7.291, 6.88, 7.666], [5.547, 4.152, 3.41], [3.51, 8.216, 7.4], [6.626, 5.382, 10.029], [6.115, 11.098, 9.826], [3.855, 4.15, 11.29], [0.062, 4.319, 2.443], [3.543, 10.252, 9.365], [0.613, 3.132, 7.399], [11.125, 9.557, 6.245], [8.522, 8.205, 5.78], [7.89, 5.257, 5.591], [4.782, 10.355, 3.752], [7.386, 3.016, 8.925], [2.08, 0.414, 7.264], [4.681, 5.645, 7.875], [9.903, 6.459, 2.967], [4.933, 6.497, 1.954], [3.258, 1.08, 5.067], [3.517, 3.111, 6.814], [10.862, 7.381, 10.834], [6.729, 8.988, 2.375], [9.494, 4.624, 10.027], [2.249, 3.901, 9.176], [7.724, 11.115, 4.018], [4.105, 9.805, 0.602], [8.885, 10.749, 10.837], [8.923, 3.714, 3.566], [9.593, 2.606, 6.667], [7.358, 2.614, 5.843], [1.577, 10.971, 11.477]], "Sr": [[7.274, 1.935, 3.371], [11.045, 9.74, 11.194], [5.068, 2.948, 1.214], [9.456, 11.545, 5.746], [1.436, 9.502, 8.069], [1.874, 2.76, 3.436], [5.589, 4.263, 5.867], [10.559, 3.648, 0.43], [0.745, 1.397, 9.121], [4.054, 6.517, 11.196], [3.372, 8.412, 2.542], [8.887, 6.946, 9.828], [0.383, 11.419, 2.628], [5.664, 8.63, 5.242], [7.383, 5.371, 2.217], [4.793, 3.367, 9.184], [8.744, 8.748, 3.506], [0.065, 5.405, 9.113], [7.485, 1.091, 11.055], [6.606, 9.469, 11.528]]}}, "run_times": ["melt and quench on the learned potential PET-MAD-S 1.6 (with VASP's single points, to correct its pressure), 6 runs (97 to 104 atoms): 5,522 to 8,898 s each on 4 vCPUs (AMD EPYC).", "r²SCAN+rVV10 relaxation in VASP, 6 runs (97 to 104 atoms): 301 to 898 s each on 16 vCPUs (AMD EPYC).", "r²SCAN response to a field in VASP, 4 runs (97 to 99 atoms): 796 to 1,578 s each on 16 vCPUs (AMD EPYC, Intel Xeon).", "r²SCAN+rVV10 force constants in VASP, 4 runs (97 to 99 atoms): 308 to 564 s each on 16 vCPUs (AMD EPYC, Intel Xeon).", "r²SCAN+rVV10 elastic constants in VASP, 5 runs (97 to 104 atoms): 423 to 1,099 s each on 16 vCPUs (AMD EPYC, Intel Xeon).", "HSE06 levels in VASP, 4 runs (97 to 99 atoms): 163 to 294 s each on 16 vCPUs (AMD EPYC, Intel Xeon).", "r²SCAN optical spectrum in VASP, 4 runs (97 to 99 atoms): 458 to 916 s each on 16 vCPUs (AMD EPYC, Intel Xeon).", "r²SCAN+rVV10 elastic constants in VASP, with no result: 748 s on 16 vCPUs (AMD EPYC)."]}